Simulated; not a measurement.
{"property": "how strain changes a hop's barrier", "host": "β-Si3N4", "formula": "Si3N4", "defect": "an interstitial Ca", "symbol": "Ca_i", "method": "Plane-wave PAW DFT, in a supercell of 168 sites with one k-point away from Γ, Gaussian smearing of 0.01 eV and no symmetry, at 0 K and without vibrations, dispersion or spin–orbit coupling. The starts are the lowest form and the highest saddle of the lowest path for long-range travel that a search with elastic bands had found in r²SCAN, without strain and with an older build. r²SCAN relaxed the atoms to 0.005 eV/Å without strain, and to 0.01 at each strain of the series. The saddle, to twice those forces, came from a minimum-mode search that tested its curvature and order once but not its ends, and was mostly followed by relaxations across that mode and our own Newton steps along it. HSE06 and PBEsol each moved the atoms again, without strain. Each method has its own lattice and elastic constants, and its cutoff's middle is 570 eV in r²SCAN, 510 eV in HSE06 and 510 eV in PBEsol. Each relaxed cell was searched for lower electronic states. A strained one starts from the unstrained structure and magnetic order, so another form may come lower under strain. Dipoles come from the stress less the perfect supercell's, averaged over the defect's own symmetry. Charged formation energies have Kumagai and Oba's correction, with r²SCAN's static permittivity and its slope in the strain. Their dipoles take the band edge's own slope, in place of the program's estimated offset. A barrier is a plain difference of energies.", "known_error": "This kind missed its check against measurements. The main methods missed five measured migration volumes, all small, by 93% of their mean size on average. Only one was in a host with a gap, germanium, where r²SCAN has the right sign but over twice the size. No saddle's anisotropy was checked. A migration volume can depend on the supercell's size, mostly in oxides and Ge. In r²SCAN a larger supercell changed 13 of 77 migration volumes by over 10% and 0.5 Å³, with a median of 19% among those. Ten of them were among the 32 in oxides, and two among the five in Ge.", "definitions": "Strain and stress are positive in tension. The conventional cell's a lies along x and its b in the plane of x and y, and tensors are listed as xx, yy, zz, yz, xz and xy. The elastic dipole is minus the formation energy's slope in the strain, with the atoms' chemical potentials fixed. The relaxation volume is that energy's slope in the pressure, where 1 Å³ is 6.24 meV/GPa. It's the crystal's change of volume at a fixed number of sites. An atom's listed neighbours are only its nearest, and may leave out bonds that are over about a tenth longer. A charged defect's values depend on where its electrons go, and have the Fermi level tied to the valence band's top unless they name the conduction band. Where a strain splits either edge, dipoles and slopes take its mean. The barrier is the saddle's energy over the lowest form's, which needn't lie beside it, and leaves out the defect's formation. The migration dipole is the saddle's less the mean over the lowest form's orientations, and a positive migration volume means that pressure raises the barrier. Under biaxial strain the crystal is a film on the named plane with a free face, and under uniaxial stress a bar along the named direction with free sides, both by linear elasticity.", "notes": ["This charge needn't be the stable one at a given Fermi level.", "Without strain, one such path runs only along one line, or any equivalent one, and the search found none as low that spreads further."], "host_crystal": {"space_group": "P6_3/m", "a_b_c_Å": {"r²SCAN": [7.605, 7.605, 2.906], "HSE06": [7.598, 7.598, 2.903], "PBEsol": [7.624, 7.624, 2.91]}, "volume_per_atom_Å3": {"r²SCAN": 10.4, "HSE06": 10.36, "PBEsol": 10.46}, "bulk_modulus_GPa": {"r²SCAN": 254, "HSE06": 257, "PBEsol": 241}, "elastic_constants_in_r²SCAN_GPa": {"C11": 436, "C12": 197, "C13": 113, "C33": 569, "C44": 109, "C66": 120}, "band_gap_eV": {"r²SCAN": 4.99, "HSE06": 5.78, "PBEsol": 4.18}, "gap_under_pressure_meV_per_GPa": {"r²SCAN": 14.4, "HSE06": 13.8, "PBEsol": 13.3}}, "lowest_form": {"charge": 2, "net_spin_μB": 0, "structure_in_r²SCAN": {"point_group_within_0.1_Å": "-6", "in_words": "One Ca lies between the sites, with 3 N at 2.40 Å, 6 N at 2.72 Å, 3 Si at 2.79 Å and 6 Si at 3.10 Å.", "nearest_atoms_Å": ["Ca 0.00 0.00 0.00", "N 2.40 -0.18 0.00", "N -1.04 2.17 0.00", "N -1.36 -1.99 0.00", "N -2.31 0.20 -1.42", "N 1.33 1.90 -1.42", "N 0.98 -2.10 -1.42", "N -2.31 0.20 1.42", "N 1.33 1.90 1.42", "N 0.98 -2.10 1.42", "Si -2.52 1.19 0.00", "Si 2.30 1.59 0.00", "Si 0.23 -2.78 0.00", "Si 2.48 -1.16 -1.47", "Si -0.23 2.73 -1.47", "Si -2.25 -1.56 -1.47", "Si 2.48 -1.16 1.47", "Si -0.23 2.73 1.47", "Si -2.25 -1.56 1.47"]}, "Bader_charges_and_volumes_in_r²SCAN": "Ca +1.50 e and 11.6 Å³; the perfect host's N -2.41 e and 15.9 Å³; the perfect host's Si +3.22 e and 3.1 Å³", "elastic_dipole_eV": {"r²SCAN": [11.9, 11.9, -2.5, 0.0, 0.0, 0.0], "HSE06": [11.8, 11.8, -2.9, 0.0, 0.0, 0.0], "PBEsol": [10.4, 10.4, -2.7, 0.0, 0.0, 0.0]}, "relaxation_volume_Å3": {"r²SCAN": 4.7, "HSE06": 4.6, "PBEsol": 4.2}, "relaxation_volume_with_the_Fermi_level_at_the_conduction_band_Å3": {"r²SCAN": 9.3, "HSE06": 9.0, "PBEsol": 8.5}}, "saddle": {"charge": 2, "net_spin_μB": 0, "structure_in_r²SCAN": {"point_group_within_0.1_Å": "-3", "in_words": "One Ca lies between the sites, with 6 N at 2.47 Å and 6 Si at 2.88 Å.", "nearest_atoms_Å": ["Ca 0.00 0.00 0.00", "N -1.02 2.14 -0.71", "N 1.02 -2.14 0.71", "N -1.34 -1.95 -0.71", "N -2.36 0.19 0.71", "N 1.34 1.95 0.71", "N 2.36 -0.19 -0.71", "Si 0.23 -2.77 -0.74", "Si -2.28 -1.59 0.74", "Si 2.28 1.59 -0.74", "Si 2.52 -1.18 0.74", "Si -0.23 2.77 0.74", "Si -2.52 1.18 -0.74"]}, "Bader_charges_and_volumes_in_r²SCAN": "Ca +1.52 e and 11.7 Å³", "elastic_dipole_eV": {"r²SCAN": [13.1, 13.1, -2.7, 0.0, 0.0, 0.0], "HSE06": [13.0, 13.0, -3.0, 0.0, 0.0, 0.0], "PBEsol": [11.6, 11.6, -2.9, 0.0, 0.0, 0.0]}, "relaxation_volume_Å3": {"r²SCAN": 5.2, "HSE06": 5.0, "PBEsol": 4.7}, "relaxation_volume_with_the_Fermi_level_at_the_conduction_band_Å3": {"r²SCAN": 9.8, "HSE06": 9.5, "PBEsol": 9.0}}, "hop": {"largest_moves_between_its_ends": "Ca by (0.0, 0.0, -1.5) Å", "barrier_eV": {"r²SCAN": 0.16, "HSE06": 0.15, "PBEsol": 0.16}, "migration_dipole_eV": {"r²SCAN": [1.2, 1.2, -0.3, 0.0, 0.0, 0.0], "HSE06": [1.2, 1.2, -0.1, 0.0, 0.0, 0.0], "PBEsol": [1.2, 1.2, -0.2, 0.0, 0.0, 0.0]}, "migration_volume_Å3": {"r²SCAN": 0.5, "HSE06": 0.5, "PBEsol": 0.5}, "slopes_of_the_barrier": {"meV_per_%_of_biaxial_strain": {"(0 0 1)": {"r²SCAN": -25, "HSE06": -24, "PBEsol": -25}}, "meV_per_%_of_strain_under_uniaxial_stress": {"[1 0 0]": {"r²SCAN": -7, "HSE06": -7, "PBEsol": -7}}}, "classical_rates_with_an_assumed_prefactor_of_1e13_per_s": {"at_400_°C": "A method's barrier is under 3 kT, so such a rate doesn't apply.", "at_1000_°C": "A method's barrier is under 3 kT, so such a rate doesn't apply."}}, "agreement_of_the_methods": "Each of the defect's volumes and slopes has 3 methods. Of the 6 that aren't close to zero, they agree on every sign, and their range is a median 9% of the largest size.", "series_in_r²SCAN": {"hydrostatic_pressure": {"volume_change_%": [-1.5, 0.0, 1.5], "pressure_GPa": [3.93, 0.0, -3.69], "lowest_form": {"mean_distance_from_Ca_to_its_3_nearest_N_Å": [2.398, 2.405, 2.412]}, "saddle": {"mean_distance_from_Ca_to_its_6_nearest_N_Å": [2.462, 2.471, 2.48]}, "barrier_eV": [0.173, 0.161, 0.15]}, "biaxial_strain_on_(0 0 1)": {"strain_%": [-2.0, -1.0, 0.0, 1.0, 2.0], "stress_GPa": [-12.22, -6.0, 0.0, 5.76, 11.26], "volume_change_per_unit_strain": 1.6, "lowest_form": {"mean_distance_from_Ca_to_its_3_nearest_N_Å": [2.374, 2.39, 2.405, 2.421, 2.438]}, "saddle": {"mean_distance_from_Ca_to_its_6_nearest_N_Å": [2.435, 2.453, 2.471, 2.489, 2.508]}, "barrier_eV": [0.218, 0.187, 0.161, 0.139, 0.119]}, "uniaxial_stress_along_[1 0 0]": {"strain_%": [-1.0, 0.0, 1.0], "stress_GPa": [-3.38, 0.0, 3.43], "volume_change_per_unit_strain": 0.46, "lowest_form": {"mean_distance_from_Ca_to_its_3_nearest_N_Å": [2.401, 2.405, 2.41]}, "saddle": {"mean_distance_from_Ca_to_its_6_nearest_N_Å": [2.466, 2.471, 2.476]}, "barrier_eV": [0.169, 0.161, 0.155]}}, "run_times": ["r²SCAN relaxation and search for lower states of the perfect supercell, in the DFT code (168 atoms): 95 s on 8 vCPUs (AMD EPYC).", "r²SCAN relaxation and search for lower states, in the DFT code (169 atoms): 159 s on 8 vCPUs (Intel Xeon).", "r²SCAN relaxations and searches for lower states under strain of the perfect supercell, in the DFT code, 3 runs (168 atoms): 158 to 314 s each on 8 vCPUs (AMD EPYC).", "r²SCAN relaxations and searches for lower states under strain, in the DFT code (169 atoms): 625 s on 8 vCPUs (AMD EPYC).", "r²SCAN saddle search and search for lower states, in the DFT code (169 atoms): 416 s on 8 vCPUs (AMD EPYC).", "r²SCAN saddle searches and searches for lower states under strain, in the DFT code (169 atoms): 961 s on 8 vCPUs (Intel Xeon).", "HSE06 relaxation and search for lower states of the perfect supercell, in the DFT code (168 atoms): 25 s on one H200.", "HSE06 relaxation and search for lower states, in the DFT code (169 atoms): 20 s on one H200.", "HSE06 saddle search and search for lower states, in the DFT code (169 atoms): 25 s on one H200.", "PBEsol relaxation and search for lower states of the perfect supercell, in the DFT code (168 atoms): 61 s on 8 vCPUs (AMD EPYC).", "PBEsol relaxation and search for lower states, in the DFT code (169 atoms): 75 s on 8 vCPUs (Intel Xeon).", "PBEsol saddle search and search for lower states, in the DFT code (169 atoms): 55 s on 8 vCPUs (AMD EPYC)."]}